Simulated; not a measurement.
{"formula": "ZnFeP2O7", "space_group": "P2_1/c", "property": "effective masses", "method": {"name": "r²SCAN+U without spin–orbit coupling or phonons, as the bare bands' conductivity masses, averaged over each edge's carriers at 300 K", "program": "The DFT code and BoltzTraP2 26.3.1"}, "notes": ["A carrier's mass is the harmonic mean over directions.", "The distance to the next band is the least at one k-point, among the states within 0.1 eV of the edge.", "The moments are held in their order, which a real crystal may have lost at 300 K. Another order, even of nearly the same energy, can halve or double a heavy mass.", "Values are capped at 50 mₑ. A heavier mass is only rough, and the interpolation's noise can make it far too light.", "These masses can depend strongly on the U, and with the same U two codes differed by a quarter in one of our tests. Real carriers in such a crystal may hop as small polarons, which are left out.", "Coordinates of k are in the reciprocal axes of the conventional cell.", "The remaining notes are on the crystal's structure and ground state.", "In our tests on oxides, the gap in r²SCAN with a U missed measured ones by 0.5 eV on average, and was about as often too wide as too narrow.", "r²SCAN+U can choose the wrong magnetic order, or give one to a crystal that really has none."], "caution": "Some of these results are doubtful; see the notes after them.", "structure": {"cell": {"a": 7.001, "b": 8.431, "c": 9.014, "beta": 112.34}, "sites": [["Zn", "4e", 0.1968, 0.0587, 0.3166], ["Fe", "4e", 0.2655, 0.0669, 0.8901], ["P", "4e", 0.0317, 0.7236, 0.969], ["P", "4e", 0.4373, 0.7355, 0.2571], ["O", "4e", 0.0126, 0.0901, 0.6532], ["O", "4e", 0.0493, 0.6149, 0.3978], ["O", "4e", 0.1249, 0.2312, 0.4505], ["O", "4e", 0.2485, 0.6749, 0.1005], ["O", "4e", 0.3806, 0.2394, 0.2966], ["O", "4e", 0.3872, 0.6052, 0.8067], ["O", "4e", 0.4661, 0.6061, 0.3821]], "relaxed_in": "r²SCAN+U (U = 2.5 eV on Fe)", "starting_structure": "a calculated one from the Materials Project"}, "values": {"electron_mass_mₑ": 6.3, "electron_masses_by_direction_mₑ": {"at 6° from the normal to the bc plane": 5.1, "along b": 7.0, "at 6° from c": 7.3}, "electron_density_of_states_mass_mₑ": 2.8, "effective_density_of_conduction_states_at_300_K_per_cm3": 1.1e+20, "conduction_bottom_at": "Γ", "distance_to_the_next_conduction_band_of_its_spin_eV": 0.0, "hole_mass_mₑ": "over 50", "hole_masses_by_direction_mₑ": {"along a": 37, "normal to the ab plane": "over 50", "along b": "over 50"}, "hole_density_of_states_mass_mₑ": 20, "effective_density_of_valence_states_at_300_K_per_cm3": 2.2e+21, "valence_top_at": "zone-boundary point k = (0.5, 0.5, 0)", "distance_to_the_next_valence_band_of_its_spin_eV": 0.04}, "ground_state": {"method": "r²SCAN+U", "program": "dft", "energy_above_hull_meV_per_atom": 2, "magnetic_order": "antiferromagnetic"}, "notes_on_the_results": {"notes": ["Holes, whose edge lies at the zone-boundary point k = (0.5, 0.5, 0): 36.6 mₑ along a, 590 normal to the ab plane and 610 along b, with a harmonic mean of 98. Their density-of-states mass, with all bands and valleys, is 19.6 mₑ. At the edge's own wavevector, the next band of its spin lies 0.09 eV lower. Among the states within 0.1 eV of the edge, that vertical distance falls to about 0.04 eV."], "on_the_method": {"known_error": "We have no test on magnets or on bands as narrow as its electrons' and holes', whose masses depend strongly on the functional and the U, and whose real carriers often hop as small polarons."}}, "run_times": {"this_property": ["r²SCAN+U single point with band energies, 5 runs (44 atoms, 72 k-points, spin-polarised): from 81 s (bands at 61 k-points) to 3.3 min (bands at 320 k-points) on 16 vCPUs (AMD EPYC), summing to 13 min.", "BoltzTraP2, band interpolation and Boltzmann transport (44 atoms, 14 bands, 308 irreducible k-points): 6 s on 4 vCPUs (AMD EPYC).", "Together these used 3.5 vCPU-hours."]}}